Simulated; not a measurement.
{"formula": "In2MoO6", "space_group": "P4_2/mnm", "property": "large polarons", "method": {"name": "r²SCAN, by Fröhlich's model and Feynman's solution of it, from the band masses, the Born charges and the vibrations at Γ", "program": "dft", "known_error": "In our tests on six simple semiconductors and halides, the electrons' coupling lay within 20% of the value that follows from measurements in five (listed by Devreese, arXiv:cond-mat/0004497) and was half of it in CuCl (whose measured phonon we took from memory), and holes, edges of d or f bands and compounds of Pb, Bi or Po weren't tested."}, "notes": ["Spin–orbit coupling is left out. Where an edge is made of the levels of In, other than s levels, it can change that carrier's mass severalfold, and the other values change with the mass.", "Masses are in electron masses, at the polar phonons' energy from each band edge, and α is the Fröhlich coupling. The model leaves out short-range forces, which can trap a carrier whatever its α.", "The remaining notes are on the crystal's structure and ground state.", "The gap in r²SCAN is typically 20 to 30% too narrow, by our tests."], "caution": "Some of these results are doubtful; see the notes after them.", "values": {"electron_frohlich_coupling": 1.74, "electron_polaron_binding_meV": 135, "electron_polaron_mass_m_e": 0.97, "hole_frohlich_coupling": 2.89, "hole_polaron_binding_meV": 230, "hole_polaron_mass_m_e": 3.8, "mean_longitudinal_polar_phonon_meV": 76}, "structure": {"cell": {"a": 4.815, "c": 9.549}, "sites": [["In", "4e", 0, 0, 0.3354], ["Mo", "2a", 0, 0, 0], ["O", "4f", 0.2827, 0.2827, 0], ["O", "8j", 0.3118, 0.3118, 0.3505]], "relaxed_in": "r²SCAN", "starting_structure": "a calculated one from the Alexandria database"}, "ground_state": {"method": "r²SCAN", "program": "dft", "energy_above_hull_meV_per_atom": 79, "magnetic_order": "none"}, "notes_on_the_results": {"notes": ["ε∞ is 5.76 and ε₀ is 39.1, and 1/ε∞ − 1/ε₀, as a mean over directions, is 0.148. The longitudinal polar modes that screen most lie between 46 and 93 meV.", "Electrons, at Γ: the conductivity mass is 0.68, and α uses ⟨√m⟩² = 0.73. Summed over the polar modes, α is 1.74, and with a mean phonon of 76 meV the length √(ħ/2mω) is 8.3 Å. The polaron is bound by 135 meV, and its mass is 0.97.", "Holes, at Γ: the conductivity mass is 2.1, and α uses ⟨√m⟩² = 2.1. Summed over the polar modes, α is 2.89, and with a mean phonon of 76 meV the length √(ħ/2mω) is 4.9 Å. The polaron is bound by 230 meV, and its mass is 3.8. So heavy a carrier, with so short a length, may really be a small polaron, which this model doesn't describe.", "With so narrow a calculated gap, ε∞ and a light band's mass can be far off, and the polarons' values with them."]}, "run_times": {"this_property": ["r²SCAN DFPT Γ-point phonons, permittivity and Born charges with their ground state (18 atoms, 100 k-points, further k-points of its own for the field's response): 76 s on 16 vCPUs (AMD EPYC).", "r²SCAN single point with band energies (18 atoms, 75 k-points, bands at 49 k-points): 7 s on 16 vCPUs (AMD EPYC).", "Together these used 22 vCPU-minutes."]}}